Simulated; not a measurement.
{"formula": "Ca2AlVO6", "space_group": "C2/m", "property": "relaxed structure and formation energy", "method": {"name": "r²SCAN", "program": "dft", "known_error": "On oxides and halides in our tests, it missed measured formation enthalpies by 0.07 eV per atom and volumes by 1% on average. Its competing phases and elements may have used any of our builds. Put on one zero, their energies agreed within 0.13 meV per atom in nine of ten, but about one magnetic run in fifty ended in another state."}, "notes": ["A learned potential took the relaxation's first steps, and DFT finished it. No distortion of lower symmetry was looked for, except any that an order of spins or orbitals brings, so the crystal may be unstable against one.", "The hull is built from a list of measured and predicted phases of these elements, in the same method. Most of those were relaxed by a learned potential and then loosely by DFT, which in a few left the potential's cell as it was.", "In our tests the cohesive energies of 22 transition metals missed by 0.4 eV per atom on average, and a compound carries its elements' errors in proportion.", "A label such as O1 counts that element's sites, in the structure's order.", "The formation energy is relative to fcc Ca, fcc Al, bcc V and O₂ molecules.", "Our list of phases has no other structure of this formula, so none was compared.", "The gap in r²SCAN is typically 20 to 30% too narrow, by our tests."], "values": {"formation_energy_eV_per_atom": -3.116, "energy_above_hull_meV_per_atom": 49, "cohesive_energy_eV_per_atom": 6.06, "band_gap_eV": 1.73, "gap_is_direct": true, "least_direct_gap_eV": 1.73, "density_g_per_cm3": 4.11, "volume_Å3_per_atom": 10.26, "magnetic_order": "none", "dimensions_of_bonding": 3, "is_polar": false, "nearest_neighbours_Å": {"V–O": 1.87, "Al–O": 1.89, "Ca–O": 2.34}, "neighbours": {"Ca": "11 O at 2.34 to 2.82 Å [1 more O at 2.95 Å]", "Al": "6 O at 1.89 Å [AlO₆ octahedron]", "V": "6 O at 1.87 Å [VO₆ octahedron]", "O1": "1 V at 1.87 Å, 1 Al at 1.89 Å (V–O–Al 159°) and 3 Ca (1 at 2.34 and 2 at 2.65 Å)", "O2": "1 V at 1.87 Å, 1 Al at 1.89 Å (V–O–Al 165°) and 4 Ca (2 at 2.44 and 2 at 2.82 Å)"}, "shortest_distances_of_other_pairs_Å": {"Ca–V": 3.2, "Ca–Al": 3.2, "Ca–Ca": 3.68, "Al–V": 3.7}, "lowest_mixture_of_other_formulas": [{"formula": "Ca10V6O25", "space_group": "P-6", "share_of_atoms": 0.683, "formation_energy_eV_per_atom": -3.093, "structure_is_from": "the Materials Project"}, {"formula": "CaAl2O4", "space_group": "P2_1/m", "share_of_atoms": 0.233, "formation_energy_eV_per_atom": -3.327, "structure_is_from": "the Materials Project"}, {"formula": "Al2O3", "space_group": "R-3c", "share_of_atoms": 0.083, "formation_energy_eV_per_atom": -3.308, "structure_is_from": "the Materials Project"}], "energy_above_that_mixture_meV_per_atom": 49}, "structure": {"cell": {"a": 9.081, "b": 5.256, "c": 5.283, "beta": 125.52}, "sites": [["Ca", "4i", 0.2503, 0, 0.7447], ["Al", "2a", 0, 0, 0], ["V", "2d", 0, 0.5, 0.5], ["O", "4i", 0.2517, 0, 0.1882], ["O", "8j", 0.0335, 0.2509, 0.2851]], "relaxed_in": "r²SCAN", "before_relaxation": {"source": "a calculated one from the Alexandria database", "space_group": "C2/m", "cell": {"a": 9.197, "b": 5.321, "c": 5.345, "beta": 125.49}, "sites": [["Ca", "4i", 0.2504, 0, 0.7435], ["Al", "2a", 0, 0, 0], ["V", "2d", 0, 0.5, 0.5], ["O", "4i", 0.2512, 0, 0.1834], ["O", "8j", 0.0359, 0.2501, 0.2868]]}}, "notes_on_the_results": {"notes": ["Through its 11 O, Ca shares faces with 4 Ca, 3 Al and 3 V, edges with 2 Ca, 1 Al and 1 V, and corners with 10 Ca. Through its 6 O, Al shares faces with 6 Ca, edges with 2 Ca, and corners with 6 V. Through its 6 O, V shares faces with 6 Ca, edges with 2 Ca, and corners with 6 Al.", "No moments survive from a start with parallel spins.", "The band gap is direct, at the zone-boundary point k = (1, 0, 0). The valence bands are as high at a point near k = (0.57, 0, 0), to within 0.01 eV. Here k is in the reciprocal axes of the conventional cell."]}, "run_times": {"relaxation_and_ground_state": ["The learned potential PET-OMat, first guess at the structure, which DFT may not use (10 atoms): 6 s on 4 vCPUs (AMD EPYC).", "r²SCAN single point, 2 runs (10 atoms): 11 s (96 k-points, spin-polarised) and 11 s (7×7×7 k-mesh) on 4 vCPUs (AMD EPYC).", "r²SCAN relaxation (10 atoms, 96 k-points, 5 steps): 11 s on 4 vCPUs (AMD EPYC).", "r²SCAN single point with band energies, 2 runs (10 atoms, 96 k-points): 7 s (bands at 17 k-points) and 11 s (bands at 152 k-points) on 4 vCPUs (AMD EPYC).", "Together these used 3.8 vCPU-minutes."]}}